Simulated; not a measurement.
{"formula": "Ga3Sn5", "space_group": "P4/mmm", "property": "Mössbauer parameters", "of": {"nucleus": "119Sn"}, "method": {"name": "r²SCAN", "program": "dft", "known_error": "In our tests its isomer shifts missed 27 measured ones by 0.12 mm/s on average, and its splittings were typically a quarter off, and too large for tin(II)."}, "notes": ["The parameters are for atoms at rest. Velocities are for the γ ray of 23.87 keV. The splitting has the sign of eQVzz, for the excited level's tabulated quadrupole moment Q of −132 mb (Stone, IAEA, INDC(NDS)-0833, 2021). A site's number counts its element's sites in the structure's order.", "The isomer shift is against CaSnO₃ or SnO₂, from the density at the nucleus by a straight line that is fitted to the measured shifts of 27 sites. How well it ranks similar crystals hasn't been tested.", "Spin–orbit coupling is left out, which can move the gradients at and beside Sn. In our tests it moved some heavy elements' by next to nothing, and Bi's in Bi₂Se₃ by over half.", "The remaining notes are on the crystal's structure and ground state.", "r²SCAN puts grey tin, the reference for Sn, about 0.1 eV per atom too far below white tin, the metal (against the real difference in Mehl et al., arXiv:2010.07168). So a metal's formation energy can be about 0.1 eV too high for each Sn atom, as our fit to measured intermetallics also finds, with a wide scatter. That changes its energy above the hull only where elemental Sn is a competing phase."], "caution": "The crystal's structure or ground state is in some doubt; see the notes after the results.", "values": {"sites": {"Sn1": {"isomer_shift_mm_per_s": 2.72, "quadrupole_splitting_mm_per_s": 0.02}, "Sn2": {"isomer_shift_mm_per_s": 2.81, "quadrupole_splitting_mm_per_s": null}, "Sn3": {"isomer_shift_mm_per_s": 2.79, "quadrupole_splitting_mm_per_s": -0.08, "Vzz_1e21_V_per_m2": 0.97, "asymmetry": 0, "Vzz_axis": "along c (along its bonds to Ga and Sn)"}}, "mean_isomer_shift_mm_per_s": 2.78}, "structure": {"cell": {"a": 3.9, "c": 12.649}, "sites": [["Ga", "1a", 0, 0, 0], ["Ga", "2h", 0.5, 0.5, 0.3854], ["Sn", "1b", 0, 0, 0.5], ["Sn", "2g", 0, 0, 0.2525], ["Sn", "2h", 0.5, 0.5, 0.1249]], "relaxed_in": "r²SCAN", "starting_structure": "a calculated one from the Alexandria database"}, "ground_state": {"method": "r²SCAN", "program": "dft", "energy_above_hull_meV_per_atom": 228, "magnetic_order": "none"}, "notes_on_the_results": {"notes": ["At Sn1, a coarser mesh of k-points changes the quadrupole splitting by 0.02 mm/s.", "So its gradient, in 10²¹ V/m², isn't given as a value: Vzz = −0.187 along c (towards a neighbouring Sn) and η = 0.", "At Sn2 the calculation gives a quadrupole splitting of 0.00 mm/s, from Vzz = +0.053 along c (along its bonds to Ga and Sn) and η = 0 (a coarser mesh of k-points changes it by 0.01 mm/s), with Vzz in 10²¹ V/m². The mesh changes the quadrupole splitting by more than its size, so it isn't given as a value.", "At Sn3, a coarser mesh of k-points changes the quadrupole splitting by 0.01 mm/s.", "By Löwdin's projections, Sn1's valence shell holds 1.51 s and 2.23 p electrons, of which the p orbital along the axis of Vzz holds 0.74 electrons, and the two across it 0.74 each on average; Sn2's valence shell holds 1.59 s and 2.25 p electrons, of which the p orbital along the axis of Vzz holds 0.74 electrons, and the two across it 0.75 each on average; Sn3's valence shell holds 1.58 s and 2.25 p electrons, of which the p orbital along the axis of Vzz holds 0.74 electrons, and the two across it 0.76 each on average. These counts move charge from anions to cations, so they compare only between sites with like neighbours, and to about 0.03 electron. In our tests an imbalance of under 0.2 electron followed the gradient poorly. In a few test crystals an s electron was worth about +3.6 mm/s of shift, and a p electron −0.4.", "The remaining notes are on the crystal's structure and ground state.", "The crystal's relaxation moved far from the starting structure.", "Started from a learned potential's guess instead, DFT relaxes the crystal into another form, with space group P4/mmm and 23.76 Å³ per atom, which is 6 meV per atom lower, and which the energy above the hull doesn't count."]}, "run_times": {"this_property": ["r²SCAN single point with electric field gradients (8 atoms, 2,048 k-points): 12 s on 16 vCPUs (AMD EPYC).", "r²SCAN single point with electric field gradients (8 atoms, 972 k-points): 31 s on 4 vCPUs (AMD EPYC).", "r²SCAN single point (8 atoms, 486 k-points): 23 s on 4 vCPUs (AMD EPYC).", "Together these used 6.8 vCPU-minutes."]}}